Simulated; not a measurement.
{"formula": "HfCoIn5", "space_group": "P4/mmm", "property": "orbital make-up of the electronic states", "method": {"name": "r²SCAN, with Löwdin's projections of the states", "program": "our DFT code", "known_error": "In our tests on 61 crystals, our DFT code and VASP agreed within 0.05 eV on a centre and 1 point on a share nine times in ten, but another choice of orbitals often changes a share by 10 to 60% of itself, and typically moves a centre by 0.1 eV, or by 0.3 for an early metal's d and 0.7 for a metal's p."}, "notes": ["Our DFT code projects the states on free atoms' orbitals, made orthogonal by Löwdin's method, and our own script averages over energy, so counts and shares are approximate.", "A shell's centre is the mean energy of the middle 80% of its filled states, over all its element's atoms, and its marks are the means around their 10% and 90% points. Its count includes its share of the bonds, so a formally empty shell has one too.", "Energies are from the Fermi level, and states are counted down to −12 eV, or −17 for Hf 5d, In 5s and In 5p. A shell may have gaps between its marks, so its centre is a mean and needn't be a level. Weight in a distant band can pull a mark far out, and the centre too.", "Densities of states are of both spins, and are converged to about 5%, except beside narrow peaks and in dips. Those at the Fermi level are averaged over about 0.1 eV, so beside a steep edge they take in its tail.", "The rest of the states lies in shells that aren't named, such as most elements' outer s, or in no orbital, as between the atoms. Most metals' empty p shells aren't projected on, so their neighbours' counts and shares take in part of that weight.", "These states are calculated without spin–orbit coupling, which would split Hf 5d and In 5p.", "The remaining notes are on the crystal's structure and ground state.", "r²SCAN puts the magnetic metals Cr, Fe and Co too low in energy beside many of their compounds, so one that has been made can seem unstable, most of all where that element is among its competing phases."], "structure": {"cell": {"a": 4.468, "c": 7.254}, "sites": [["Hf", "1a", 0, 0, 0], ["Co", "1b", 0, 0, 0.5], ["In", "1c", 0.5, 0.5, 0], ["In", "4i", 0, 0.5, 0.3008]], "relaxed_in": "r²SCAN", "starting_structure": "a calculated one from the Alexandria database"}, "values": {"filled_shells": {"Hf 5d": {"electrons_per_atom": 3.3, "centre_eV": -2.54, "lower_mark_eV": -6.2, "upper_mark_eV": -0.5}, "Co 3d": {"electrons_per_atom": 8.1, "centre_eV": -1.49, "lower_mark_eV": -2.8, "upper_mark_eV": -0.6}, "In 5s": {"electrons_per_atom": 1.0, "centre_eV": -6.3, "lower_mark_eV": -9.6, "upper_mark_eV": -2.6}, "In 5p": {"electrons_per_atom": 2.1, "centre_eV": -3.97, "lower_mark_eV": -8.3, "upper_mark_eV": -1.1}}, "states_at_the_fermi_level_per_eV_per_atom": 0.4, "mean_states_per_eV_per_atom_in_ranges_from_the_fermi_level": {"−1.5 to 0 eV": 0.73, "−0.3 to 0 eV": 0.39, "0 to 0.3 eV": 0.45, "0 to 1.5 eV": 0.58}, "shares_at_the_fermi_level_percent": {"In 5p": 30, "Co 3d": 28, "Hf 5d": 26, "In 5s": 10, "the rest": 6}, "states_at_the_fermi_level_per_eV_per_atom_of_its_element": {"Hf 5d": 0.72, "Co 3d": 0.79, "In 5s": 0.055, "In 5p": 0.17}}, "ground_state": {"method": "r²SCAN", "program": "our DFT code", "energy_above_hull_meV_per_atom": 87, "magnetic_order": "none"}, "notes_on_the_results": {"notes": ["Within 1.5 eV of the Fermi level the density of states, per eV and atom and averaged over about 0.1 eV, is highest (1.67) at −1.25 eV. It stays above half of that from −1.48 to −1.07 eV."]}, "run_times": {"this_property": ["Our DFT code, r²SCAN single point with density of states (7 atoms, 320 k-points, 2,025-point k-mesh for the density of states): 79 s on 4 vCPUs (Intel Xeon)."]}}